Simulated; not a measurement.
{"formula": "Nd2Zr2O7", "space_group": "Fd-3m", "property": "sound speeds, the Debye temperature, and rough estimates of the thermal conductivity", "method": {"name": "Christoffel's equation for sound, starting from the crystal as relaxed in BLYP", "program": "dft", "run_in": "BLYP", "by_quantity": ["Debye temperature, longitudinal speed of sound, transverse speed of sound: BLYP, from the elastic constants"], "in_general": "The elastic constants, from strained cells in the ground state's own method, give the speeds and the Debye temperature. Cahill's model gives the conductivity of a glass, and Slack's formula a rough one for the crystal, with no scattering calculated and the anharmonicity guessed from Poisson's ratio. In our test on 51 measured crystals, with r²SCAN's elastic constants, Slack's was typically off by a factor of 2.6, either way. The ground state's own program gives the stresses. Our own scripts fit the elastic constants to them, and apply the published formulas.", "caveats": ["Our PAW files hold the 4f electrons of Nd in the core, as those of a trivalent ion, so its 4f moments and levels are left out unless a method treats that shell by name."]}, "structure": {"origin_choice": 2, "cell": {"a": 10.873}, "sites": [["Nd", "16c", 0, 0, 0], ["Zr", "16d", 0.5, 0.5, 0.5], ["O", "8a", 0.125, 0.125, 0.125], ["O", "48f", 0.4168, 0.125, 0.125]], "relaxed_in": "BLYP", "starting_structure": "a measured one from the Crystallography Open Database"}, "values": {"longitudinal_sound_speed_of_a_polycrystal_in_km/s": 6.65, "shear_sound_speed_of_a_polycrystal_in_km/s": 3.75, "Debye_mean_of_the_sound_speeds_in_km/s": 4.17, "highest_sound_speed_in_any_direction_in_km/s": 6.67, "lowest_sound_speed_in_any_direction_in_km/s": 3.73, "acoustic_impedance_of_a_polycrystal_in_MRayl": 40.0, "Debye_temperature_from_the_elastic_constants_in_K": 508, "least_lattice_thermal_conductivity_at_300_K_by_Cahill's_model_in_W/(m_K)": 1.1, "lattice_thermal_conductivity_at_300_K_by_Slack's_formula_in_W/(m_K)": 9.1}, "notes_on_the_results": {"notes": ["Sound, from the elastic constants by the DFT code's BLYP: in a polycrystal 6.65 km/s lengthwise and 3.75 in shear, from a bulk modulus of 153 GPa, a shear modulus of 84.7 GPa and a density of 6.02 g/cm³. Its acoustic impedance is 40.0 MRayl.", "The three waves' speeds in km/s are 6.67, 3.73 and 3.73 along a. Over all directions they range from 3.73 to 6.67.", "Debye temperature: 508 K, from a mean speed of 4.17 km/s, which is over the single crystal's directions and weights the slowest waves most.", "Cahill's model gives 1.10 W/(m K) at 300 K for the conductivity that its lattice would have as a glass, which is roughly the least that it could have.", "Slack's formula gives 9.1 W/(m K) at 300 K, for 22 atoms in the primitive cell and a Grüneisen parameter of 1.58, which is only guessed from Poisson's ratio, 0.27. No scattering of phonons was calculated."]}, "run_times": {"this_calculation": ["BLYP relaxation in a fixed cell for the elastic constants, 2 runs (22 atoms, 4×4×4 k-mesh): 18 s (5 steps) and 23 s (4 steps) on 16 vCPUs (Intel Xeon)."]}}